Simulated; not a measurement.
{"film": "amorphous In–Mg oxide (In:Mg = 5:1)", "defect": "one added H", "series": "Added H atoms in amorphous In–Mg oxide (In:Mg = 5:1), from site to site", "method": "Plane-wave PAW DFT in our DFT code, at the one k-point (¼, ¼, ¼) and at the film's own fixed lattice. r²SCAN found the structures, with the middle of a smooth cutoff at 330 eV in the searches and then at 540 eV. HSE06, DD-PBE0 and HISS are single points at those structures, at 510 eV. DD-PBE0 has 1/ε∞ = 0.254 of exact exchange, by the film's calculated ε∞, and HISS is a double range-separated hybrid. An even number of electrons was relaxed without spin, and then tested for a lower magnetic state in r²SCAN, but in the hybrids only at saddles with a narrow gap. \"HSE06, relaxed\" is no single point, but has each structure converged again in HSE06. At each charge DFT relaxed starting structures about the site, and for a full shell that stayed there a learned potential proposed more. The lowest form at the site was taken, which needn't be the lowest in the cell. Where hops were searched, it then settled, step by step, into any lower minimum that it reaches with its electrons kept, either over less than 0.2 eV or, if that minimum is no hop away, by a way no higher than its lowest hop. Values are for the settled form unless they say otherwise. H was searched throughout one sphere, of radius 3.5 Å about an O, so its forms lie at different places. At +1 it's a hydroxyl. At −1 it was searched as H⁻ on metal, and separately as a hydroxyl beside two electrons that metals trap within 4.2 Å of the H, and a level takes the lower of those in each method unless it says otherwise. That second search mostly began by drawing two metals together as the O between them made way, or by making room for a lone pair on any Sn, Sb or Ge. It had no learned potential, hops or settling, so how fast its form arises is unknown, and charge 0 wasn't started from it. A formation energy has the Fermi level at the conduction edge, counts O from ½O₂ and H from ½H₂ at rest, and has Kumagai and Oba's correction for a charge's images. A level (q/q′) is the Fermi level at which those charges tie. Levels are counted from the same method's conduction edge in the perfect cell, with its atoms at rest, so a negative one is in the gap and a positive one in the band. That edge is at Γ, from a 2×2×2 mesh. Electrons that spread over more than a quarter of the atoms are the band's, and give no value. Atoms' shares and charges, lengths and harmonic wavenumbers are r²SCAN's. A free energy adds the ideal gas and three modes for each atom that comes or goes, and no other change in the film's vibrations or edges. To see whether the glass itself had relaxed, each full shell's form was undone, with any missing O put back in the best of up to 25 holes. A form one hop away wasn't, and may include such a gain. It's the end of one of the lowest few hops, and others may end lower. A metal counts as bonded to O and to H within 2.65 and 2.45 Å for In and 2.65 and 2.45 Å for Mg. A bond to O is broken or made if it passes that by 0.15 Å on both sides. Coordinates are in Å from the O, the vacant site, the H or the middle of two H.", "film's_making": "The film is modelled by 6 cubic and periodic cells of 145 atoms, with no surface and no hydrogen of their own. They're fully oxidised (In at +3, Mg at +2), so no cation dopes them, and they have no carriers. A learned potential cooled each from a melt, at 30 K/ps from 1,900 to 700 K, at no pressure. Its cations began mixed at random, and cells so small can't show whether they would separate. 2 more of this film's cells were dropped for beginning to crystallise. r²SCAN relaxed the cells to zero pressure, though a cube keeps a shear stress, mostly of 1 to 2 GPa, and aged them: it put a vacancy (neutral, and +2) or a proton at each O, or a hydride beside each metal atom, relaxed, undid that and relaxed again, and kept forms that were over 0.04 eV lower with no O–O or metal–metal bond. A wider search can still find lower ones. A sputtered or ALD film isn't made so, and its structure may differ.", "known_errors": "A random sample of defects was repeated, across some tens of amorphous oxides of In or Sn with various other cations. At the same structures, 34 r²SCAN levels differed in VASP by 0.03 eV, and 70 formation energies by 0.05 (root mean squares; 2 and 4% of the gap). From each method's conduction edge, 136 levels lay on average 0.53 eV higher in r²SCAN than in the RPA with G₀W₀'s edge, and 0.38 higher in HSE06 (20 and 14% of G₀W₀'s gap). DD-PBE0's and HISS's differed from the RPA's by 2 and 4% of it (root mean squares), though their gaps are 19 and 23% wider. None of those was a one-electron level, or that of a hydroxyl's own search. At 16 sites in ten oxides with other cations than In, Ga and Zn, about 50% more starts were added to r²SCAN's search for a hydroxyl at −1. Fourteen kept their energy within 0.05 eV. One came out 0.09 eV higher, and one 0.74 lower, which lowers its level by about a third of r²SCAN's gap. The following tests are of the same methods in amorphous In–Ga–Zn oxides. At 34 sites r²SCAN's search was repeated with twice the effort and another seed. Of their 60 forms, 49 kept their energy within 0.05 eV. Seven came out lower, by up to 0.4 eV (about 30% of r²SCAN's gap), and four higher, by up to 0.75. Forms in five compositions were relaxed again in cells eight times as large, in r²SCAN at the lower cutoff and with no new search. Some bare vacancies then gave their electrons to the band, and fell by 0.4 to 1.5 eV (30% of r²SCAN's gap or more), so the small cell can hold forms that a film wouldn't. They were all three neutral ones whose filled level lay within 0.3 eV of the conduction edge, three of 13 from there to 0.7, and seven of nine at +1 within 0.6, but none of 13 deeper forms. With electrons kept at the defect, 39 levels moved by 0.05 eV (root mean square; 4% of that gap), and 81 formation energies by 0.06, but 20 others, in which more than five atoms move over 0.5 Å, by 0.18 (15%). Those tests were made before the hydroxyl was searched at −1. With about twice the starts its energy stayed within 0.05 eV at 17 of 24 sites, fell at six, by up to 0.3 eV (about 25% of r²SCAN's gap), and rose at one, by 0.4. A site then also starts from the whole cell's other minima, which lowered about one in eight, by a median of 0.3 eV and up to 1.2. Others may be missed by as much. In cells eight times as large, 20 forms with two electrons trapped beside one H were relaxed again too. Five of the nine whose filled level lay over r²SCAN's conduction edge or within 0.3 eV of it gave them to the band, but none of 11 deeper ones. With their electrons kept, their levels moved by 0.05 eV (root mean square; 3% of r²SCAN's gap). With the hydroxyl, 13 r²SCAN levels differed in VASP by 0.02 eV (2% of the gap), and 11 lay on average 0.57 eV over the RPA's, HSE06's 0.36 over, DD-PBE0's 0.04 under and HISS's 0.06 over (19, 12, 1 and 2% of G₀W₀'s gap). The correction for images puts its whole charge at the H, which by a model of two point charges lowers its level by about 0.02 eV.", "lab_check": "Nothing that this method gives for defects in this film has been checked against measurements. Against six measured amorphous oxides with Sn or Mg, HSE06's gaps were on average 31% too narrow, and HISS's and DD-PBE0's 12 and 15% off (root mean squares). What follows is of the same method in oxides of In, Ga and Zn alone. We found no measured thermodynamic level or formation energy of this defect in an amorphous film, so those and their trends with composition are unchecked. r²SCAN and HSE06 make H a shallow donor in crystalline ZnO, In₂O₃ and β-Ga₂O₃, as H or muonium is observed to be, while DD-PBE0 and HISS put its (+1/−1) level 0.3 eV under β-Ga₂O₃'s conduction edge. In dense amorphous InGaZnO₄ each method makes the lowest H⁺ stabler than the lowest H⁻ up to the conduction edge, in all eight cells, and in HSE06 no neutral atom was stable at any of 58 sites, as measured carriers and muons imply. A hydroxyl beside two trapped electrons, which was searched after that check, is stabler than the cell's lowest H⁺ at the edge in one of them in DD-PBE0 and HISS, and in none in r²SCAN or HSE06. With no bar set, H⁻'s filled level there (at the 50 or so sites where it stood out from the valence band) was on average 27% shallower in HSE06 than a measured state that grows with H but may be OH's, and 3 to 6% deeper in HISS and DD-PBE0. Five of hydrogen's harmonic wavenumbers in crystalline ZnO and In₂O₃ were 5.3% from measured ones in r²SCAN (root mean square, with the stretches' anharmonicity taken out), which just misses our bar of 5%. HSE06's gap of amorphous InGaZnO₄ is 21% under measured ones, and DD-PBE0's and HISS's are 8 to 9% over.", "cell": {"atoms": "In50 Mg10 O85", "side_Å": 12.41, "film's_density_g/cm³": 6.47}, "site": "cell 1, site 107, an O that was chosen at random, apart from its cell's others", "cell's_gap_eV": {"r²SCAN": 1.15, "HSE06": 2.13, "DD-PBE0": 2.86, "HISS": 3.06, "HSE06, relaxed": 2.2}, "calculated_static_permittivity_in_the_correction": 14.6, "charges": [{"charge": "+1", "starting_structures": "56, of which 5 went to another place or bonding", "hydrogen_is": "a hydroxyl", "hydrogen": [{"nearest_O_Å": 0.964, "next_O_Å": 2.05, "between_those_O_Å": 2.69, "nearest_O's_metals": "Mg at 2.16 Å (5 O), In at 2.20 Å (6 O), Mg at 2.21 Å (6 O)", "Bader_charge_e": 0.54}], "from_the_chosen_site_Å": 3.24, "film's_change": {"furthest_move": "Mg by 0.83 Å", "move_over_0.5_Å": "1 Mg", "bonds_broken": "1 Mg–O"}, "atoms_within_3.5_Å_xyz": "H 0.00 0.00 0.00; O 0.92 0.25 0.14; O -0.64 -0.72 -1.81; Mg 1.19 0.21 -2.05; Mg -2.13 -0.94 -0.56; Mg 0.80 2.01 1.38; In 1.62 -0.88 1.89; O -2.19 -0.62 1.39; O 0.24 0.55 2.82; O -1.05 2.56 1.15; O -1.30 2.46 -1.90; In -1.86 1.13 2.60; Mg -2.57 2.27 -0.22; O -1.89 -2.88 -0.28; O 3.12 0.36 -1.48; O -3.16 0.52 -1.36", "H's_wavenumbers_cm⁻¹": [3758, 796, 515], "formation_energy_eV": {"r²SCAN": -1.11, "HSE06": -1.02, "DD-PBE0": -0.7, "HISS": -0.71, "HSE06, relaxed": -0.98}, "of_which_the_images'_correction_in_r²SCAN_eV": 0.11, "to_add_for_a_free_energy_eV": {"for its H, against 0.05 bar of H₂": {"100 °C": 0.43, "250 °C": 0.55}}}, {"charge": "0", "searched_without": "any start from the hydroxyl beside trapped electrons, which with one electron may be a form too, and the lowest", "starting_structures": "2, of which 2 gave electrons to the conduction band", "no_form": "r²SCAN found none here, and the hybrids weren't tried."}, {"charge": "−1", "searched_as": "H⁻ on metal", "starting_structures": "45, of which 18 gave electrons to the conduction band and 3 went to another place or bonding", "hydrogen_is": "H on metal", "hydrogen": [{"nearest_O_Å": 2.539, "its_metals": "In at 1.86 Å (4 O), In at 2.13 Å (5 O)", "Bader_charge_e": -0.45}], "from_the_chosen_site_Å": 2.46, "film's_change": {"furthest_move": "O by 1.13 Å", "move_over_0.5_Å": "3 O", "bonds_broken": "3 In–O and 1 Mg–O", "bonds_made": "3 In–O and 1 Mg–O"}, "atoms_within_3.5_Å_xyz": "H 0.00 0.00 0.00; In 0.61 -1.69 -0.47; In -1.02 1.55 -1.04; O -1.91 0.01 1.67; O 0.94 2.30 -0.72; O -1.48 -2.18 -0.39; Mg 2.54 1.02 0.30; O -0.76 0.13 -2.66; O 2.51 -1.15 0.46; O 1.61 1.07 2.08; In -0.39 0.83 2.83; O 1.63 -1.60 -2.30; In -1.90 -2.10 1.70; In -2.29 -1.20 -2.06; O -3.12 0.69 -1.29", "H's_wavenumbers_cm⁻¹": [1322, 749, 722], "highest_filled_Kohn–Sham_level_with_over_8%_on_H,_where_near_or_over_the_valence_edge_eV": {"r²SCAN": -1.03, "HSE06": -1.82, "DD-PBE0": -2.54, "HISS": -2.6, "HSE06, relaxed": -1.85}, "formation_energy_eV": {"r²SCAN": 1.37, "HSE06": 1.24, "DD-PBE0": 0.92, "HISS": 0.85, "HSE06, relaxed": 1.2}, "of_which_the_images'_correction_in_r²SCAN_eV": 0.07, "to_add_for_a_free_energy_eV": {"for its H, against 0.05 bar of H₂": {"100 °C": 0.29}}}, {"charge": "−1", "searched_as": "a hydroxyl beside two trapped electrons", "starting_structures": "92, of which 52 gave electrons to the conduction band, 6 trapped their charge elsewhere in the film and 6 went to another place or bonding", "hydrogen_is": "a hydroxyl", "hydrogen": [{"nearest_O_Å": 0.969, "next_O_Å": 2.2, "between_those_O_Å": 2.79, "nearest_O's_metals": "In at 2.21 Å (5 O), In at 2.29 Å (6 O), In at 2.50 Å (6 O)", "Bader_charge_e": 0.56}], "trapped_electrons": {"of_the_highest_filled_level": "In with 4 O has 19% (and gains 0.63 e), In with 4 O has 14% (and gains 0.43 e)", "closest_of_those_metals": "In–In at 3.06 Å, against 3.47 in the perfect film"}, "from_the_chosen_site_Å": 2.81, "film's_change": {"furthest_move": "O by 1.69 Å", "move_over_0.5_Å": "1 O", "bonds_broken": "2 In–O", "bonds_made": "2 In–O"}, "atoms_within_3.5_Å_xyz": "H 0.00 0.00 0.00; O -0.17 0.81 0.50; O -0.08 -1.92 1.08; O 1.93 -0.70 -0.86; O -0.49 0.65 -2.36; In 2.31 0.66 0.74; In -0.61 -0.30 2.46; In -0.58 2.26 -1.12; In -1.99 -0.82 -1.67; Mg 0.90 -2.51 -0.61; O -0.25 -1.99 -2.20; O 1.40 0.40 2.72; O 1.54 2.55 -0.97; In 1.25 -0.40 -2.91; O -2.70 -1.06 1.83", "H's_wavenumbers_cm⁻¹": [3662, 873, 699], "trapped_electrons'_Kohn–Sham_level_eV": {"r²SCAN": -0.23, "HSE06": -0.71, "DD-PBE0": -1.38, "HISS": -1.17, "HSE06, relaxed": -0.77}, "formation_energy_eV": {"r²SCAN": 1.16, "HSE06": 1.07, "DD-PBE0": 0.77, "HISS": 0.97, "HSE06, relaxed": 1.03}, "of_which_the_images'_correction_in_r²SCAN_eV": 0.09, "to_add_for_a_free_energy_eV": {"for its H, against 0.05 bar of H₂": {"100 °C": 0.44}}, "relaxed_at_+1,_in_r²SCAN_at_the_lower_cutoff": {"over_the_form_given_at_+1_eV": 0.87, "film's_furthest_atom_from_its_first_place_Å": 0.63}}], "level_(+1/−1)_from_the_conduction_edge_eV": {"r²SCAN": 1.13, "HSE06": 1.04, "DD-PBE0": 0.73, "HISS": 0.78, "HSE06, relaxed": 1.0}, "that_level_with_each_form_at_−1_eV": {"searched as H⁻ on metal": {"r²SCAN": 1.24, "HSE06": 1.13, "DD-PBE0": 0.81, "HISS": 0.78, "HSE06, relaxed": 1.09}, "searched as a hydroxyl beside two trapped electrons": {"r²SCAN": 1.13, "HSE06": 1.04, "DD-PBE0": 0.73, "HISS": 0.84, "HSE06, relaxed": 1.0}}, "stable_charge_at_the_conduction_edge,_before_any_hop": {"r²SCAN": "+1", "HSE06": "+1", "DD-PBE0": "+1", "HISS": "+1", "HSE06, relaxed": "+1"}, "those_methods_agree_on_it": true, "notes": ["In the first form at −1, the film doesn't go back once the defect is undone, but in r²SCAN stays 0.34 eV over where it began.", "In the second form at −1, in r²SCAN, the highest filled level lies over the conduction edge or within 0.3 eV of it, so in a larger cell the band may take its electrons."], "note_on_the_runs": "A run of rough relaxations has up to four, with the time of all and the steps of the longest.", "run_times": ["rough r²SCAN relaxations of a search, in our DFT code, 58 runs (145 to 146 atoms): 71 to 1,400 s each on 4 vCPUs (AMD EPYC, Intel Xeon).", "relaxations with a learned potential, and not DFT, 2 runs (146 atoms): 6 s each on one shared H100.", "r²SCAN relaxation and single point, in our DFT code, 5 runs (145 to 146 atoms): 128 to 444 s each on 8 vCPUs (AMD EPYC, Intel Xeon).", "single points in HSE06, DD-PBE0, HISS, with the search for lower states, in our DFT code, 4 runs (145 to 146 atoms): 40 to 60 s each on one H100.", "HSE06 relaxation and single point, in our DFT code, 4 runs (145 to 146 atoms): 20 to 26 s each on one H100.", "r²SCAN force constants by finite differences, in our DFT code, 3 runs (146 atoms): 202 to 861 s each on 8 vCPUs (AMD EPYC, Intel Xeon).", "the molecule H₂ in each method, in our DFT code (2 atoms): 42 s on one H200.", "single points in r²SCAN, HSE06, DD-PBE0, HISS, with the search for lower states, in our DFT code (145 atoms): 3,519 s on 32 vCPUs (Intel Xeon).", "single points in HSE06, with the search for lower states, in our DFT code (145 atoms): 489 s on 32 vCPUs (AMD EPYC)."]}